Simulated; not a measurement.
{"formula": "CdSiAs2", "space_group": "I-42d", "property": "relaxed structure and ground state", "method": {"name": "rev-vdW-DF2", "program": "VASP 6.6.1", "in_general": "The crystal is relaxed with density functional theory in VASP, a plane-wave PAW code, using rev-vdW-DF2, a nonlocal van der Waals functional, with spin. DFT starts from a learned potential's guess (PET-MAD or PET-OMat) where that lies near the starting structure, and from the starting structure too where the guess goes far. A few collinear magnetic orders are tried wherever a moment survives, and the relaxation keeps the starting symmetry unless such an order lowers it. All this is at 0 K, for perfectly ordered crystals, without zero-point energy, spin–orbit coupling or a Hubbard U. VASP gives the energies, forces and stresses, and our own optimiser moves the atoms and the cell, with the stress corrected for the finite cutoff."}, "values": {"volume_Å3_per_atom": 24.23, "density_g_per_cm3": 4.97, "formation_energy_eV_per_atom": -0.106, "band_gap_eV": 0.44, "least_direct_gap_eV": 0.44, "magnetic_order": "none"}, "structure": {"cell": {"a": 5.933, "c": 11.013}, "sites": [["Cd", "4a", 0, 0, 0], ["Si", "4b", 0, 0, 0.5], ["As", "8d", 0.2883, 0.25, 0.125]], "relaxed_in": "rev-vdW-DF2", "starting_structure": "a calculated one from the Materials Project", "before_relaxation": {"space_group": "I-42d", "cell": {"a": 5.915, "c": 10.983}, "sites": [["Cd", "4a", 0, 0, 0], ["Si", "4b", 0, 0, 0.5], ["As", "8d", 0.2907, 0.25, 0.125]]}}, "notes_on_the_results": {"notes": ["Relaxed CdSiAs₂: space group I-42d, 8 atoms in the primitive cell, 24.23 Å³ per atom, 4.97 g/cm³", "Neighbours: Cd has 4 As at 2.65 Å [CdAs₄ tetrahedron, angles 106 to 117°]. Si has 4 As at 2.38 Å [SiAs₄ tetrahedron]. As has 2 Si at 2.38 Å (116° apart) and 2 Cd at 2.65 Å.", "Formation energy: −0.106 eV per atom, from hcp Cd (space group P6_3/mmc), Si (space group Fd-3m) and grey As (space group R-3m).", "Magnetism: no moments survive from a start with parallel spins.", "Band gap (rev-vdW-DF2): 0.44 eV, direct, at Γ."]}, "run_times": {"this_calculation": ["VASP, rev-vdW-DF2 single point, 3 runs (8 atoms): from 40 s (3×3×3 k-mesh, spin-polarised, light settings) to 58 s (128 k-points) on 16 vCPUs, summing to 2.3 min.", "The learned potential PET-OMat, finite-difference Hessian to precondition DFT's relaxation (8 atoms): 10 s on 4 vCPUs (AMD EPYC).", "VASP, rev-vdW-DF2 relaxation (8 atoms, 75 k-points, 3 steps): 61 s on 16 vCPUs (AMD EPYC).", "VASP, rev-vdW-DF2 single point with band energies (8 atoms, 5×5×5 k-mesh, bands at 73 k-points): 77 s on 16 vCPUs (AMD EPYC).", "Together these used 75 vCPU-minutes."]}}